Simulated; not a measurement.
{"material": "amorphous Si₅₂Sr₃₅Al₁₃ oxide", "nominal_atomic_percent": {"Al": 5.03, "O": 61.32, "Si": 20.12, "Sr": 13.54}, "how_its_cells_were_made": "The learned potential PET-MAD-S 1.6 cooled 6 melts of about 100 atoms (starting temperature 3900 to 4400 K) at 87 to 96 K/ps, with its pressure corrected to DFT's, to 45% of their starting temperature, and then to 300 K in a few ps. VASP, in r²SCAN+rVV10 without spin, then relaxed each glass's atoms and volume at 0 K. Springs kept the hot anions from pairing. So fast a quench leaves more disorder than a real glass has, and the composition may really crystallise or unmix.", "cells": 6, "density": {"method": "The volume that VASP's r²SCAN+rVV10 gave after the learned potential's quench.", "known_error": "It was 4% from the measured density (root mean square) in 45 oxide glasses and dense films.", "g_per_cm3": 3.22}, "thermal_conductivity": {"method": "Calculated by the harmonic theory of Allen and Feldman, in r²SCAN+rVV10 without spin, by our plane-wave PAW DFT code. That relaxed each cell's atoms again at its volume, to 0.003 eV/Å, and found its force constants by perturbation theory, at 500 eV and Γ. They were interpolated to 4×4×4 wavevectors, with the long-ranged forces of the Born charges. A mode's diffusivity sums its couplings to the others by the heat flux, and we gave that sum's delta function a Gaussian's standard deviation of 1.3 meV, which is four spacings of the lower half of the modes. The modes have Bose–Einstein statistics, and the structure is frozen at every temperature. Anharmonicity, the long free paths of sound waves, any electrons' heat and a film's interfaces are left out.", "known_error": "It usually reads low, and it failed its check on films. For about 55 bulk oxide glasses at room temperature, it gave a median 0.8 of the measured value, and 0.65 to 1.1 for eight in ten. About a quarter of those were measured as diffusivities, which we multiplied by our own heat capacities. For 19 oxide and nitride films the median was 0.8 too, but that range was 0.5 to 1.6, and it predicted the changes between one laboratory's films no better than assuming none. In–Zn and In–Ga–Zn oxides read 0.45 to 0.75, and no oxide of Hf or Zr could be checked. Other temperatures are nearly unchecked, and the cold values can be much lower still, as Si₃N₄'s was at 100 K.", "numerical_tests": "In tests on three to fourteen oxide cells each, other k-points, a higher cutoff or HSE06 moved the value at 300 K by under 2%. Twice the atoms moved Al₂O₃'s by 2%, and SiO₂'s by −1 ± 8%. VASP's force constants, with our own sum, agreed within 3% in two cells.", "cautions": ["Some of these results are doubtful; see the notes after them."], "at_300_k_w_per_m_k": 0.635, "its_standard_error_over_the_cells": 0.01, "by_cell_at_300_k_w_per_m_k": {"1": 0.658, "2": 0.595, "3": 0.664, "4": 0.631, "5": 0.661, "6": 0.601}, "thermal_diffusivity_at_300_k_mm2_per_s": 0.34, "by_temperature_w_per_m_k": {"100 K": 0.368, "150 K": 0.474, "200 K": 0.545, "250 K": 0.596, "300 K": 0.635, "400 K": 0.688, "500 K": 0.722, "600 K": 0.744}, "notes_on_the_results": {"cautions": ["In cells 1, 2 and 5, some interpolated modes away from Γ are imaginary, and are left out."]}}, "minimum_thermal_conductivity": {"method": "Cahill and Pohl's formula, for comparison, with the speeds of sound from Voigt's averages of VASP's r²SCAN+rVV10 elastic constants. For those a learned potential proposed how the ions follow a strain.", "known_error": "For about 75 oxides and nitrides, the value at 300 K was a median 1.0 times the measured one, and 0.7 to 1.6 for eight in ten. Such cells' Young's moduli average about a fifth under the measured ones, so the speeds are probably a tenth low.", "longitudinal_and_transverse_speeds_km_per_s": [4.98, 2.74], "at_300_k_w_per_m_k": 0.87, "at_high_temperature_w_per_m_k": 0.97}, "thermodynamics": {"method": "Our harmonic sums over the same r²SCAN+rVV10 modes of our DFT code, at constant volume.", "known_error": "They weren't checked against measurements. They leave out anharmonicity, expansion, the glass transition and the configurational entropy.", "heat_capacity_j_per_g_k": {"100 K": 0.25, "150 K": 0.362, "200 K": 0.451, "250 K": 0.523, "300 K": 0.581, "400 K": 0.666, "500 K": 0.722, "600 K": 0.758}, "vibrational_entropy_at_300_k_j_per_k_and_mole_of_atoms": 18.2, "zero_point_energy_mev_per_atom": 86.7}, "vibrations": {"method": "Our sums over the same harmonic r²SCAN+rVV10 modes and Allen–Feldman diffusivities of our DFT code, with the cells pooled. A participation ratio is 1 where all atoms share a mode's energy equally.", "known_error": "They weren't checked against measurements. In four cells of various glasses, VASP's wavenumbers agreed within about 5 cm⁻¹ (root mean square). So small a cell describes the lowest band poorly, and overstates a localised mode's participation ratio.", "columns": ["per cent of the modes", "their mean diffusivity in mm²/s", "per cent of the conductivity at 300 K", "their mean participation ratio at Γ", "per cent of the infrared intensity at Γ, by the Born charges of every cell"], "by_wavenumber_per_cm": {"0 to 100": [9.7, 0.625, 26.5, 0.23, 1.0], "100 to 200": [17.1, 0.446, 32.2, 0.34, 4.2], "200 to 300": [12.9, 0.287, 14.5, 0.42, 3.9], "300 to 400": [11.9, 0.243, 10.1, 0.37, 5.0], "400 to 500": [11.2, 0.243, 8.3, 0.4, 10.4], "500 to 600": [6.0, 0.157, 2.5, 0.3, 3.9], "600 to 700": [5.2, 0.174, 1.9, 0.25, 4.7], "700 to 800": [5.5, 0.145, 1.4, 0.2, 7.3], "800 to 900": [2.9, 0.055, 0.2, 0.07, 9.2], "900 to 1000": [7.7, 0.141, 1.0, 0.16, 25.2], "1000 to 1100": [7.7, 0.203, 1.2, 0.17, 20.2], "1100 to 1200": [2.1, 0.207, 0.3, 0.1, 5.1]}}, "dielectric_response": {"method": "Perturbation theory in r²SCAN+rVV10 by our DFT code, on a shifted 2×2×2 mesh, with the ions' part from the harmonic modes at Γ. One soft mode can dominate that part in a cell, so these are medians over every cell.", "known_error": "These weren't themselves checked against measurements. In 356 oxide cells both constants were a median 2% above those of a method in VASP, whose static constant erred by about 25% against measured oxides. That one was 1.6 to 1.8 times too high for five of nine films with much La or Zr, and only 0.4 to 0.6 of the four highest measured constants, those of Nb₂O₅, SrTa₂O₆, LaLuO₃ and a bismuth borate.", "electronic_dielectric_constant": 2.51, "static_dielectric_constant": 8.19, "mean_born_charges_e": {"Al": 2.58, "O": -1.74, "Si": 3.03, "Sr": 2.4}}, "run_times": ["r²SCAN+rVV10 relaxation, perturbation theory with a field and Allen–Feldman sums in our DFT code, 6 runs (98 to 101 atoms): 427 to 507 s each on 16 vCPUs (AMD EPYC)."]}